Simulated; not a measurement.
{"formula": "Ti12CoAl3", "space_group": "P4/mmm", "property": "magnetic ground state among collinear orders", "method": {"name": "r²SCAN", "program": "dft", "known_error": "On metals of V to Ni other than oxides and halides in our tests, it told rightly whether a magnet has a net moment or is an antiferromagnet in 82 of 96, made strong magnets' net moments 14% too large on average, and gave moments to 13 of 22 that have no magnetic order. Its competing phases and elements may have used any of our builds. Put on one zero, their energies agreed within 0.13 meV per atom in nine of ten, but about one magnetic run in fifty ended in another state."}, "notes": ["The moments are spins alone, and a site's is that within a sphere whose radius is about 0.4 of its atom's shortest bond.", "A label such as Ti1 counts that element's sites, in the structure's order.", "r²SCAN puts the magnetic metals Cr, Fe and Co too low in energy beside many of their compounds, so one that has been made can seem unstable, most of all where that element is among its competing phases.", "Plain r²SCAN's moments in the antiferromagnetic metals that we tested were about right where the measured ones are large, but 1 to 2 μB too high where those are about 2 μB or less. Plain r²SCAN also gives moments, small or large, to many metals that have no magnetic order."], "caution": "Some of these results are doubtful; see the notes after them.", "structure": {"cell": {"a": 4.066, "c": 15.71}, "sites": [["Ti", "1a", 0, 0, 0], ["Ti", "1b", 0, 0, 0.5], ["Ti", "2g", 0, 0, 0.243], ["Ti", "4i", 0, 0.5, 0.1166], ["Ti", "4i", 0, 0.5, 0.3725], ["Co", "1c", 0.5, 0.5, 0], ["Al", "1d", 0.5, 0.5, 0.5], ["Al", "2h", 0.5, 0.5, 0.2433]], "relaxed_in": "r²SCAN", "starting_structure": "a calculated one from the Alexandria database"}, "values": {"magnetic_order": "antiferromagnetic", "kind_of_order_is_decided_in_this_method": false, "net_moment_μB_per_formula_unit": 0.0, "site_moments_μB": {"Ti1": [0.69, -0.69], "Ti4": [0.11, -0.11], "Ti5": [0.18, -0.18], "Co": [1.58, -1.58, 1.49, -1.49]}, "list_of_orders": [{"order": "the ground state's order (spins opposed in half of the Co–Ti1 pairs at 2.87 Å, none of the Ti1–Ti1 pairs at 4.06 Å and all at 15.72 Å)", "energy_meV_per_magnetic_atom": -28}, {"order": "spins opposed in half of the Co–Ti1 pairs at 2.87 Å, all of the Ti1–Ti1 pairs at 4.06 Å and none at 15.72 Å (0.5 μB on Ti)", "energy_meV_per_magnetic_atom": -12.7}, {"order": "spins opposed in half of the Co–Ti1 pairs at 2.87 Å, all of the Ti1–Ti1 pairs at 4.06 Å and all at 15.72 Å (0.4 μB on Ti)", "energy_meV_per_magnetic_atom": -5.9}, {"order": "parallel spins", "energy_meV_per_magnetic_atom": 0}]}, "ground_state": {"method": "r²SCAN", "program": "dft", "energy_above_hull_meV_per_atom": 88}, "notes_on_the_results": {"notes": ["By their coarse meshes of k-points, the list's energies can be several meV off.", "The magnetic order is undecided, since the lowest states are too close to rank with confidence. One of them has a net moment of 1.1 μB per formula unit, and the values are for another. Spins are opposed in all of the Co–Co pairs at 4.07 Å and in none at 5.75 Å. The spins form alternating (110) layers, 2.9 Å apart.", "This is the lowest state found from ten collinear starts. The list's distances and energies, per Co, are from rougher runs with fewer k-points, on the structure relaxed from parallel spins. With the two compared states relaxed and with the full k-points, this state lies 32 meV per Co below parallel spins. The list leaves out further states, from +6.3 up."]}}